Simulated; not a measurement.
{"formula": "C4H8N10O6", "space_group": "P-1", "property": "spin–orbit splittings at the band edges", "method": {"name": "r²SCAN with spin–orbit coupling", "program": "dft", "known_error": "In our tests on 11 semiconductors with no atom heavier than tellurium, r²SCAN's split-off energies were typically 5% under the measured ones (in Carrier and Wei, arXiv:cond-mat/0403409), while its gaps are usually too narrow, and its spin splittings have had only one test against measurement (Sakano et al., arXiv:1205.3005)."}, "notes": ["The bands, and so the gap, were made self-consistent with spin–orbit coupling, with no atom moved.", "The crystal has an inversion, which with time reversal keeps every level twofold, so no band's spins are split.", "Coordinates of k are in the reciprocal axes of the conventional cell.", "The remaining notes are on the crystal's structure and ground state.", "In a crystal of molecules, the gap in r²SCAN+rVV10 was typically 35 to 45% narrower than by G₀W₀ in our tests."], "values": {"r²SCAN_gap_without_the_coupling_eV": 2.42, "r²SCAN_gap_with_the_coupling_eV": 2.42, "valence_top_at": "zone-boundary point k = (0.5, 0, 0)", "conduction_bottom_at": "zone-boundary point k = (0.5, 0, 0)", "valence_spin_splitting_meV": 0, "valence_spin_splitting_coefficient_α_eV_Å": 0, "conduction_spin_splitting_meV": 0, "conduction_spin_splitting_coefficient_α_eV_Å": 0}, "structure": {"cell": {"a": 7.334, "b": 8.425, "c": 9.801, "alpha": 72.76, "beta": 82.6, "gamma": 66.69}, "sites": [["C", "2i", 0.0195, 0.1595, 0.2238], ["C", "2i", 0.0386, 0.812, 0.6348], ["C", "2i", 0.0701, 0.7195, 0.9073], ["C", "2i", 0.2228, 0.5431, 0.9358], ["H", "2i", 0.2103, 0.6077, 0.3638], ["H", "2i", 0.2827, 0.4951, 0.233], ["H", "2i", 0.2809, 0.1187, 0.7051], ["H", "2i", 0.3432, 0.384, 0.4023], ["H", "2i", 0.4481, 0.5267, 0.3127], ["H", "2i", 0.4414, 0.1479, 0.7966], ["H", "2i", 0.4538, 0.9398, 0.8125], ["H", "2i", 0.4781, 0.9469, 0.3401], ["O", "2i", 0.0135, 0.2447, 0.86], ["O", "2i", 0.0389, 0.2407, 0.5641], ["O", "2i", 0.1766, 0.0329, 0.0598], ["O", "2i", 0.2669, 0.1656, 0.405], ["O", "2i", 0.3142, 0.7353, 0.4867], ["O", "2i", 0.3292, 0.8165, 0.6738], ["N", "2i", 0.0243, 0.205, 0.9895], ["N", "2i", 0.0905, 0.1998, 0.4486], ["N", "2i", 0.1625, 0.0154, 0.2015], ["N", "2i", 0.2351, 0.7861, 0.5939], ["N", "2i", 0.2922, 0.4393, 0.0657], ["N", "2i", 0.307, 0.4582, 0.8344], ["N", "2i", 0.3183, 0.5053, 0.3291], ["N", "2i", 0.4229, 0.2861, 0.0429], ["N", "2i", 0.4223, 0.0666, 0.7427], ["N", "2i", 0.4311, 0.2977, 0.9056]], "relaxed_in": "r²SCAN+rVV10", "starting_structure": "a measured one from the Crystallography Open Database"}, "ground_state": {"method": "r²SCAN+rVV10", "program": "dft", "energy_above_hull_meV_per_atom": 534, "magnetic_order": "none"}, "notes_on_the_results": {"notes": ["Without the coupling, neither edge is a threefold level that lies clear of the other bands, so no split-off energy is given.", "The remaining notes are on the crystal's structure and ground state.", "Another structure of this formula, in space group P2_1/c, made of separate C₄H₄O₄N₁₀ and H₂O groups, lies 147 meV per atom below the crystal."]}, "run_times": {"this_property": ["r²SCAN single point, 2 runs (56 atoms): 7 s (18 k-points) and 14 s (80 k-points) on 16 vCPUs (AMD EPYC).", "r²SCAN single point with band energies, 3 runs (56 atoms, 18 k-points): from 9 s (bands at 15 k-points) to 25 s (bands at 86 k-points) on 16 vCPUs (AMD EPYC), summing to 50 s.", "r²SCAN+SOC single point with band energies (56 atoms, 18 k-points, with a search for the band edges over many further k-points): 21 s on 16 vCPUs (AMD EPYC).", "Together these used 25 vCPU-minutes."]}}